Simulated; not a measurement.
{"formula": "NaNi2AtO6", "space_group": "R3", "property": "magnetic ground state among collinear orders", "method": {"name": "r²SCAN+U (U = 2.4 eV on Ni)", "program": "dft", "known_error": "On oxides and halides with a U in our tests, it told rightly whether a magnet has a net moment or is an antiferromagnet in 158 of 184, missed measured ordered moments by 0.3 μB on average, and gave an order to 10 of 11 that really have none."}, "notes": ["The moments are spins alone, and a site's is that within a sphere whose radius is about 0.4 of its atom's shortest bond.", "A label such as Ni1 counts that element's sites, in the structure's order.", "The values with spin–orbit coupling rest on a further run, with no atom moved and the spins started along c. All the others leave it out.", "Nearly all the compounds of At from which the hull is built are copies of like elements' compounds, so a missing competing phase is likelier than usual.", "Spin–orbit coupling, left out unless a result names it, is strong in At. In our r²SCAN tests it raised four astatides' formation energies by 0.2 eV per At atom, lowered KAtF₄'s by as much, and narrowed the astatides' gaps by up to 0.9 eV.", "In our tests on oxides of divalent Mn or Ni, the gap in r²SCAN with a U was mostly too narrow, by up to 1.8 eV."], "caution": "Some of these results are doubtful; see the notes after them.", "structure": {"cell": {"a": 5.289, "c": 14.428}, "sites": [["Na", "3a", 0, 0, 0], ["Ni", "3a", 0, 0, 0.2061], ["Ni", "3a", 0, 0, 0.7151], ["At", "3a", 0, 0, 0.518], ["O", "9b", -0.0001, 0.3235, 0.1185], ["O", "9b", 0.0704, 0.7116, 0.2759]], "relaxed_in": "r²SCAN+U (U = 2.4 eV on Ni)", "starting_structure": "a guess, made by putting other elements into another crystal's structure, with its cell estimated from like compounds, by learned potentials and a fit to DFT's volumes"}, "values": {"magnetic_order": "ferrimagnetic", "kind_of_order_is_decided_in_this_method": true, "net_moment_μB_per_formula_unit": 0.0, "site_moments_μB": {"Ni1": 1.66, "Ni2": -1.68}, "with_spin_orbit": {"sizes_of_spin_moments_μB": {"Ni": 1.67}}, "without_it_on_the_same_k_points": {"sizes_of_spin_moments_μB": {"Ni": 1.67}}, "list_of_orders": [{"order": "the ground state's order (spins opposed in all of the Ni1–Ni2 pairs at 3.81 Å and all at 3.97 Å)", "energy_meV_per_magnetic_atom": -42}, {"order": "spins opposed in none of the Ni1–Ni2 pairs at 3.81 Å and all at 3.97 Å", "energy_meV_per_magnetic_atom": -30}, {"order": "spins opposed in 2/3 of the Ni1–Ni2 pairs at 3.81 Å and 2/3 at 3.97 Å", "energy_meV_per_magnetic_atom": -28}, {"order": "spins opposed in 1/3 of the Ni1–Ni2 pairs at 3.81 Å and 2/3 at 3.97 Å", "energy_meV_per_magnetic_atom": -26}, {"order": "parallel spins", "energy_meV_per_magnetic_atom": 0}]}, "ground_state": {"method": "r²SCAN+U", "program": "dft", "energy_above_hull_meV_per_atom": 77}, "notes_on_the_results": {"notes": ["By their coarse meshes of k-points, the list's energies can be several meV off.", "Its opposed Ni moments are equal, as in an antiferromagnet, and it counts as ferrimagnetic only because no symmetry relates their sites. Spins are opposed in all of the Ni1–Ni2 pairs at 3.81 Å and in all at 3.97 Å. The pairs that O bridges at over 140° are Ni–O–Ni at 3.97 Å (144°), all opposed.", "This is the lowest state found from 14 collinear starts. The list's distances and energies, per Ni, are from rougher runs with fewer k-points, on the structure relaxed from parallel spins. With the two compared states relaxed and with the full k-points, this state lies 47 meV per Ni below parallel spins. The list leaves out further states, from −18.7 up."]}}